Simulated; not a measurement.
{"formula": "Cs2AgFeCl6", "space_group": "Fm-3m", "property": "altermagnetism and spin splitting", "method": {"name": "r²SCAN+U+rVV10 (U = 2.5 eV on Fe)", "program": "dft", "known_error": "Its classing of a given order agreed with a second analysis for all 137 antiferromagnets in our tests, so it is as sure as the calculated order and structure."}, "notes": ["The remaining notes are on the crystal's structure and ground state.", "In our tests on five chlorides and bromides, the gap in r²SCAN with a U was up to 1.5 eV too narrow.", "r²SCAN+U+rVV10 can choose the wrong magnetic order, or give one to a crystal that really has none."], "caution": "The crystal's structure or ground state is in some doubt; see the notes after the results.", "structure": {"cell": {"a": 10.191}, "sites": [["Cs", "8c", 0.25, 0.25, 0.25], ["Ag", "4a", 0, 0, 0], ["Fe", "4b", 0.5, 0.5, 0.5], ["Cl", "24e", 0.2636, 0, 0]], "relaxed_in": "r²SCAN+U+rVV10 (U = 2.5 eV on Fe)", "starting_structure": "a calculated one from the Alexandria database"}, "values": {"is_altermagnet": false, "largest_spin_moment_within_a_sphere_μB": 4.01}, "measured": ["Measured: ordered moment 3.5 μB (for Fe, 1.5 K, neutron powder diffraction)."], "ground_state": {"method": "r²SCAN+U+rVV10", "program": "dft", "energy_above_hull_meV_per_atom": 0, "magnetic_order": "antiferromagnetic"}, "notes_on_the_results": {"notes": ["In the calculated order, spins are opposed in 2/3 of the Fe–Fe pairs at 7.21 Å and in none at 10.19 Å. The real crystal's pattern can be another.", "It isn't an altermagnet, since a translation takes one spin's atoms to the other's, which makes the two spins' bands the same at every k-point. None of the orders that were searched is one.", "The remaining notes are on the crystal's structure and ground state.", "In its magnetic order, a distortion strains the crystal by up to 0.5% and shifts atoms by up to 0.02 Å, which is averaged out in the structure that is given."]}}